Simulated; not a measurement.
{"title": "The residual resistivity of Mo (bcc) with V on sites of Mo, 25.0 for each 100 of all its sites", "composition, at.%": {"Mo": 75.0, "V": 25.0}, "the perfect crystal": "Mo (bcc), Im-3m (229)", "series": ["The residual resistivity of Mo (bcc) with V on sites of Mo", "The residual resistivity of Mo (bcc) with defects, about 25 for each 100 of all the crystal's sites", "The residual resistivity of metals with V on sites of the host, about 25 for each 100 of all the crystal's sites"], "method": "The Kubo–Greenwood formula, summed by our own script on the levels and velocities of plane-wave PAW DFT in VASP 6.6.1, in r²SCAN, PBEsol and LDA, all on structures that PBEsol relaxed at 400 eV on 2×2×2 k-points. Each method has one self-consistent run on each cell, on 8 other inequivalent k-points, at 400 eV, with a Gaussian smearing of 0.1 eV and the PBE PAW datasets V_pv and Mo. These cells have no spin, since PBEsol, begun with parallel moments, had kept none over 0.15 μB by the end of its relaxation, though its iterations can lose weak ones. A periodic cell conducts perfectly by itself, so each one's conductivity, as a mean over directions, was summed with an added scattering rate η of 0.1 to 0.5 eV (a Lorentzian's half width), and fitted to 1/(ρ + aη) + cη. The result is the cells' mean ρ, and the extrapolation is our own. The atoms are at rest, so it leaves out phonons, as well as grain boundaries, surfaces, spin–orbit coupling and localisation beyond the cell.", "structures found by": "Three supercells of different shapes each had 200 Mo sites. In each, 50 random Mo atoms were replaced by V. Each cell was shaken and relaxed on the learned potential PET-MAD, and PBEsol then relaxed its atoms and its cell. The disorder is frozen in, and wasn't annealed. We didn't calculate whether the crystal would hold so much, or would hold it in this form, so a real film may instead have other defects, clusters or a second phase.", "our tests": "We compared about 680 of our results with about 3 defects for each 100 sites, in PBEsol, with the dilute limit by another method and program, which they needn't match exactly. In hosts with ample carriers, about 530 defects with no spin gave a median of 0.99 times that limit, with four fifths between 0.78 and 1.22 times, and all between 0.3 and 2.5. Another 70 weak scatterers, whose limit is under 5 µΩ·cm, gave 0.8 to 2.3 times, and 34 that were run with spin 0.2 to 1.9. In semimetals and other hosts with few carriers, 46 gave 0.1 to 3.3 times. That leaves out the cases that we call unresolved and ten whose guests lay in another place, and no larger amount was compared. The functionals share these errors, so their spread is no bound on them.", "lab check": "This method narrowly passed its lab check on crystals. r²SCAN (or PBEsol, for three with moments) was off by a factor of 1.32 on average, where our limit for passing is 1.35, against the measured residual resistivities of 21 crystals with 2 to 26% of vacancies or solutes. It gave 0.6 to 1.3 times the measured value, but 3.5 times for one nitride whose perfect crystal is unstable. It put in the right order all ten pairs that differ only in amount, and whose measured values differ by over 20%. None had interstitials or exchanged atoms, and none was of NiAl, TiN, Ru, Mo, Rh or Ir.", "results": {"r²SCAN": {"the residual resistivity, in µΩ·cm": 6.3, "the same from each cell alone, µΩ·cm": [4.9, 7.3, 6.5], "the same from η of 0.2 to 0.6 eV, µΩ·cm": 7.1, "the same for the perfect crystal, which should give zero, µΩ·cm": 0.1, "states at the Fermi level, per eV and atom": 0.49, "the perfect crystal's states there": 0.52}, "PBEsol": {"the residual resistivity, in µΩ·cm": 5.5, "the same from each cell alone, µΩ·cm": [4.5, 6.1, 5.9], "the same from η of 0.2 to 0.6 eV, µΩ·cm": 6.4, "the same for the perfect crystal, which should give zero, µΩ·cm": 0.1, "states at the Fermi level, per eV and atom": 0.52, "the perfect crystal's states there": 0.57}, "LDA": {"the residual resistivity, in µΩ·cm": 5.1, "the same from each cell alone, µΩ·cm": [4.2, 5.7, 5.5], "the same from η of 0.2 to 0.6 eV, µΩ·cm": 6.0, "the same for the perfect crystal, which should give zero, µΩ·cm": 0.1, "states at the Fermi level, per eV and atom": 0.52, "the perfect crystal's states there": 0.57}}, "the methods' range, as % of their mean": 21, "the resistivity over the number of defects for each 100 of all the sites, µΩ·cm": {"r²SCAN": 0.25, "PBEsol": 0.22, "LDA": 0.2}, "each element's rough share of the states at the Fermi level within the atoms' spheres, in r²SCAN, %": {"Mo": 69, "V": 31}, "the relaxed cells, in PBEsol": {"density, g/cm³": 9.61, "the perfect crystal's density, g/cm³": 10.5, "swelling over the perfect crystal with as many sites, % by volume (unsure by 0.5 points or more)": -3.8, "the largest principal strain of any cell against the perfect crystal, at equal volumes, % (unsure by up to 2 points)": 0.1, "rms move of the atoms from their sites, Å": 0.03, "shortest and typical distance from an atom of the first element to the nearest of the second, Å": {"V–V": [2.59, 2.65], "V–Mo": [2.59, 2.63], "Mo–Mo": [2.61, 2.65]}}, "the first cell": {"vectors, Å": [[-3.083, -6.163, -12.322], [3.08, -12.327, 6.163], [-13.87, -1.544, 4.621]], "atoms, Å": [["V", -10.77, -13.88, -4.61], ["V", -4.62, -7.7, -10.78], ["V", -9.24, -15.38, -3.06], ["V", -7.72, -13.87, -4.58], ["V", -3.08, -9.23, -9.24], ["V", -4.64, -13.86, -4.59], ["V", -15.44, -9.25, -6.14], ["V", -10.79, -7.69, -7.71], ["V", -13.87, -13.86, -1.54], ["V", -9.23, -12.35, -3.08], ["V", -6.15, -9.23, -6.14], ["V", -9.24, -15.4, 0.0], ["V", -7.7, -13.87, -1.55], ["V", -15.4, -9.24, -3.09], ["V", -4.63, -13.85, -1.55], ["V", -3.1, -12.32, -3.04], ["V", -3.07, -15.41, 0.02], ["V", -0.02, -15.43, 0.01], ["V", -12.34, -9.23, -3.07], ["V", -6.13, -6.16, -6.15], ["V", -4.61, -7.69, -4.63], ["V", -3.09, -6.15, -6.13], ["V", -9.24, -15.44, 3.09], ["V", -4.59, -10.82, -1.52], ["V", -3.09, -12.33, -0.02], ["V", -1.57, -10.79, -1.54], ["V", -13.87, -10.78, 1.54], ["V", -12.32, -6.17, -3.06], ["V", -10.81, -7.68, -1.53], ["V", -4.62, -4.65, -4.63], ["V", -3.08, -6.17, -3.11], ["V", -9.24, -15.42, 6.14], ["V", -4.62, -10.8, 1.52], ["V", -3.08, -9.29, -0.01], ["V", -4.64, -13.88, 4.63], ["V", -12.32, -12.35, 6.16], ["V", -12.32, -6.15, -0.04], ["V", -10.81, -4.64, -1.54], ["V", -12.31, -9.25, 3.07], ["V", -10.8, -7.71, 1.52], ["V", -6.17, -3.09, -3.1], ["V", -9.27, -9.25, 3.1], ["V", -10.79, -13.87, 7.69], ["V", -9.27, -12.35, 6.19], ["V", -1.55, -10.8, 4.62], ["V", -9.27, -3.07, -0.01], ["V", -9.25, -9.27, 6.15], ["V", -9.25, -12.34, 9.23], ["V", -7.7, -1.53, 1.53], ["V", -4.63, -1.53, 1.54], ["Mo", -9.25, -18.49, -3.08], ["Mo", -7.72, -16.94, -4.6], ["Mo", -6.17, -15.4, -6.14], ["Mo", -6.18, -18.5, -3.07], ["Mo", -4.64, -16.95, -4.62], ["Mo", -3.1, -15.41, -6.16], ["Mo", -1.53, -13.86, -7.7], ["Mo", -1.54, -16.96, -4.6], ["Mo", -13.85, -13.88, -4.62], ["Mo", -12.33, -12.35, -6.15], ["Mo", -13.86, -16.94, -1.54], ["Mo", -12.31, -15.41, -3.1], ["Mo", -9.25, -12.35, -6.12], ["Mo", -7.7, -10.77, -7.69], ["Mo", -6.15, -9.22, -9.24], ["Mo", -12.33, -18.5, 0.0], ["Mo", -10.78, -16.94, -1.54], ["Mo", -6.16, -12.33, -6.13], ["Mo", -4.62, -10.77, -7.69], ["Mo", -7.72, -16.92, -1.53], ["Mo", -6.18, -15.37, -3.07], ["Mo", -3.08, -12.32, -6.12], ["Mo", -1.54, -10.77, -7.69], ["Mo", -4.61, -16.93, -1.52], ["Mo", -3.11, -15.37, -3.05], ["Mo", -1.56, -13.85, -4.61], ["Mo", -0.01, -15.41, -3.05], ["Mo", -13.87, -7.7, -7.7], ["Mo", -13.89, -10.76, -4.61], ["Mo", -12.34, -9.24, -6.16], ["Mo", -12.31, -12.33, -3.08], ["Mo", -10.79, -10.8, -4.6], ["Mo", -9.24, -9.23, -6.16], ["Mo", -7.7, -7.69, -7.69], ["Mo", -6.16, -6.16, -9.23], ["Mo", -12.32, -15.4, 0.0], ["Mo", -10.76, -13.87, -1.56], ["Mo", -7.7, -10.8, -4.61], ["Mo", -4.6, -7.7, -7.68], ["Mo", -3.08, -6.2, -9.22], ["Mo", -10.77, -16.95, 1.55], ["Mo", -6.15, -12.35, -3.06], ["Mo", -4.62, -10.79, -4.59], ["Mo", -3.09, -9.21, -6.16], ["Mo", -7.72, -16.94, 1.57], ["Mo", -6.16, -15.39, -0.01], ["Mo", -1.53, -10.78, -4.59], ["Mo", -1.58, -13.85, -1.52], ["Mo", -0.03, -12.3, -3.08], ["Mo", -13.87, -7.72, -4.6], ["Mo", -12.32, -6.16, -6.15], ["Mo", -13.87, -10.78, -1.54], ["Mo", -10.8, -7.7, -4.6], ["Mo", -9.24, -6.16, -6.16], ["Mo", -12.34, -12.32, 0.0], ["Mo", -10.79, -10.77, -1.55], ["Mo", -9.26, -9.24, -3.07], ["Mo", -7.67, -7.7, -4.63], ["Mo", -4.62, -4.62, -7.65], ["Mo", -12.33, -15.42, 3.1], ["Mo", -10.78, -13.88, 1.55], ["Mo", -9.23, -12.35, -0.02], ["Mo", -7.69, -10.81, -1.55], ["Mo", -6.14, -9.25, -3.09], ["Mo", -7.72, -13.89, 1.53], ["Mo", -6.13, -12.34, -0.01], ["Mo", -3.07, -9.26, -3.06], ["Mo", -1.56, -7.69, -4.63], ["Mo", -6.17, -15.41, 3.11], ["Mo", -4.6, -13.87, 1.53], ["Mo", -1.56, -13.9, 1.52], ["Mo", -0.02, -12.33, 0.0], ["Mo", 1.55, -13.86, 1.54], ["Mo", -15.41, -6.18, -3.06], ["Mo", -13.85, -7.71, -1.56], ["Mo", -12.32, -9.22, 0.0], ["Mo", -9.27, -6.16, -3.07], ["Mo", -7.67, -4.61, -4.63], ["Mo", -12.35, -12.31, 3.09], ["Mo", -10.8, -10.76, 1.55], ["Mo", -9.26, -9.23, 0.02], ["Mo", -7.71, -7.7, -1.55], ["Mo", -6.13, -6.15, -3.12], ["Mo", -10.78, -13.88, 4.65], ["Mo", -9.25, -12.34, 3.1], ["Mo", -7.7, -10.79, 1.55], ["Mo", -6.13, -9.27, -0.01], ["Mo", -4.6, -7.73, -1.56], ["Mo", -1.56, -4.63, -4.64], ["Mo", -7.72, -13.91, 4.64], ["Mo", -6.16, -12.35, 3.09], ["Mo", -1.53, -7.73, -1.56], ["Mo", -3.1, -12.35, 3.07], ["Mo", -1.56, -10.8, 1.51], ["Mo", -0.01, -9.26, -0.03], ["Mo", -1.58, -13.86, 4.61], ["Mo", 0.0, -12.32, 3.07], ["Mo", -13.84, -4.63, -1.54], ["Mo", -13.86, -7.72, 1.53], ["Mo", -9.3, -6.15, -0.02], ["Mo", -7.72, -4.59, -1.55], ["Mo", -10.79, -10.79, 4.63], ["Mo", -7.73, -7.72, 1.54], ["Mo", -6.17, -6.17, -0.01], ["Mo", -4.63, -4.62, -1.58], ["Mo", -3.11, -3.11, -3.12], ["Mo", -7.73, -10.8, 4.64], ["Mo", -6.18, -9.27, 3.08], ["Mo", -4.62, -7.74, 1.53], ["Mo", -3.08, -6.18, -0.03], ["Mo", -1.55, -4.63, -1.56], ["Mo", -7.73, -13.87, 7.68], ["Mo", -6.18, -12.36, 6.16], ["Mo", -4.62, -10.81, 4.62], ["Mo", -3.09, -9.28, 3.07], ["Mo", -1.54, -7.72, 1.52], ["Mo", 0.01, -6.18, -0.02], ["Mo", -3.1, -12.34, 6.17], ["Mo", 0.0, -9.27, 3.07], ["Mo", -0.02, -12.34, 6.17], ["Mo", 1.55, -10.8, 4.6], ["Mo", -13.86, -4.62, 1.51], ["Mo", -12.33, -6.18, 3.04], ["Mo", -10.81, -4.62, 1.49], ["Mo", -12.31, -9.28, 6.14], ["Mo", -10.79, -7.73, 4.6], ["Mo", -9.27, -6.18, 3.06], ["Mo", -7.73, -4.59, 1.52], ["Mo", -6.2, -3.06, -0.02], ["Mo", -10.77, -10.83, 7.69], ["Mo", -7.73, -7.73, 4.64], ["Mo", -6.17, -6.16, 3.08], ["Mo", -4.63, -4.6, 1.53], ["Mo", -3.09, -3.06, 0.0], ["Mo", -1.54, -1.54, -1.55], ["Mo", -7.72, -10.78, 7.71], ["Mo", -6.19, -9.24, 6.21], ["Mo", -4.63, -7.71, 4.65], ["Mo", -3.08, -6.16, 3.08], ["Mo", -1.53, -4.6, 1.54], ["Mo", 0.0, -3.07, 0.02], ["Mo", -1.54, -7.73, 4.64], ["Mo", 0.0, -6.15, 3.09], ["Mo", -12.34, -3.06, 3.06], ["Mo", -12.33, -6.15, 6.17], ["Mo", -10.8, -4.61, 4.62], ["Mo", -9.24, -3.06, 3.06], ["Mo", -7.71, -4.61, 4.62], ["Mo", -6.17, -3.05, 3.07], ["Mo", -13.86, -1.55, 4.62]]}, "run_times": ["relaxations with the learned potential PET-MAD, and not DFT, 4 runs (200 atoms): 19 to 41 s each on 4 vCPUs (AMD EPYC).", "PBEsol test for moments, in VASP, 3 runs (200 atoms): 2,645 to 3,572 s each on 32 vCPUs (AMD EPYC, Intel Xeon).", "PBEsol relaxation, in VASP, 8 runs (200 atoms): 509 to 2,806 s each on 32 vCPUs (AMD EPYC, Intel Xeon).", "r²SCAN single point with optical matrix elements, in VASP, 6 runs (200 atoms): 2,181 to 4,650 s each on 32 vCPUs (AMD EPYC).", "PBEsol single point with optical matrix elements, in VASP, 6 runs (200 atoms): 1,168 to 2,629 s each on 32 vCPUs (AMD EPYC, Intel Xeon).", "LDA single point with optical matrix elements, in VASP, 6 runs (200 atoms): 1,130 to 4,673 s each on 32 vCPUs (AMD EPYC, Intel Xeon)."]}